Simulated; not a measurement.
{"formula": "Sr2GaNbO6", "space_group": "I4/m", "property": "point defect", "of": {"defect": "Ga vacancy"}, "method": {"name": "r²SCAN supercell at one k-point, searched from several starting structures in PBEsol, corrected for its size, and set against HSE06's band edges", "program": "VASP 6.6.1, with our DFT code for the band edges and the permittivity, and pydefect 0.10.1 for the correction", "known_error": "This sort of defect wasn't checked systematically, but donors' levels deeper than 0.1 eV were 0.4 eV from measured ones on average, and anion vacancies' 0.6 eV; formation energies were 0.5 eV off for Schottky and Frenkel pairs, nearly all in halides, and a like calculation of neutral oxygen vacancies was 0.8 eV off."}, "notes": ["Charges from +3 to −3 were calculated, in a supercell of 60 atoms whose images lie 9.6 Å apart. There, at one mean-value k-point, away from Γ, VASP relaxed 48 defect structures with PBEsol, and then, with r²SCAN, the best at each charge that the defect held. A relaxation stops, often at its first step in the second functional, once it is predicted to gain under 4 meV more in the first or 8 meV in the second, and that gain is counted. One that runs out of steps may have up to 50 meV left. The size correction (after Kumagai and Oba) uses a static permittivity of 28 to 31 by axis.", "Only the nearest neighbours are listed, so longer bonds may be left out. In such a compound of Nb, HSE06's gap may be too wide as well as too narrow, and the levels' depths err with it. The edges' error also passes into the formation energies of charged states, and of those with a shallow or localised carrier.", "The remaining notes are on the crystal's structure and ground state.", "In a wide-gap oxide of Ti, V, Nb, Ta, Mo or W, the gap in r²SCAN is typically 0 to 15% below the measured edge of absorption, by our tests."], "caution": "Some of these results are doubtful; see the notes after them.", "structure": {"cell": {"a": 5.562, "c": 7.929}, "sites": [["Sr", "4d", 0, 0.5, 0.25], ["Ga", "2a", 0, 0, 0], ["Nb", "2b", 0, 0, 0.5], ["O", "4e", 0, 0, 0.2501], ["O", "8h", 0.2218, 0.2779, 0]], "relaxed_in": "r²SCAN", "starting_structure": "a calculated one from the Materials Cloud three-dimensional crystals database, as copied in the data set Massive Atomic Diversity"}, "values": {"host_band_gap_eV": 4.96, "stable_charges": null, "transition_levels": [{"charges": "+3/+2", "above_valence_band_eV": null, "below_conduction_band_eV": null}, {"charges": "+2/+1", "above_valence_band_eV": null, "below_conduction_band_eV": null}, {"charges": "+1/-3", "above_valence_band_eV": 1.23, "below_conduction_band_eV": 3.73}], "formation_energy_with_fermi_level_at_valence_band_top_eV": {"+3": null, "+2": null, "+1": 3.97, "0": 5.37, "-1": 7.17, "-3": 8.9}, "formation_energy_with_fermi_level_in_mid_gap_eV": 1.46, "growth_for_these_energies": {"favours_the_defect": "most", "chemical_potentials_from_elements_at_0_K_eV": {"Ga": -4.24}, "in_equilibrium_with": ["O₂ gas at 1000 K and 1 bar", "solid Sr₄Nb₂O₉ from the Materials Project"]}, "opposite_growth": {"chemical_potentials_from_elements_at_0_K_eV": {"Ga": 0.0}, "in_equilibrium_with": ["elemental Ga"], "adds_to_formation_energy_eV": 4.24}}, "ground_state": {"method": "r²SCAN", "program": "our DFT code", "energy_above_hull_meV_per_atom": 0, "magnetic_order": "none"}, "notes_on_the_results": {"notes": ["Aligned by the mean electrostatic potential, HSE06's valence-band top lies 0.75 eV below r²SCAN's, and its conduction-band bottom 0.35 eV above r²SCAN's, whose gap is 3.86 eV with the supercell's settings. Unless it is said below, a deep level stays put while those edges move, so its depth changes by that edge's shift.", "The level (+2/+1) isn't settled: at a charge of +2, its electron might trap itself in so polar a crystal, and no distortion that would trap it was calculated. The charge of +1 may not be stable at all, since the state at a charge of +2 may lie lower. The level (+1/−3) takes more than one electron at once (negative U), and there the charge 0 lies 0.17 eV higher, −1 lies 0.74 eV higher and −2 lies 0.13 eV higher with its hole self-trapped (and its self-interaction taken out).", "At a charge of −3, its 6 nearest O (at first 1.98 Å away) move about 0.15 Å outwards. At a charge of +1, one O atom nearby moves 1.7 Å, and then has 2 O at 1.44 to 1.47 Å. At a charge of +3, one O atom nearby moves 1.2 Å towards the site, and then has 2 O at 1.42 to 1.57 Å, while one other O atom moves 1.2 Å towards the site, and 4 atoms have between them formed 3 O–O bonds of 1.42 to 1.57 Å.", "At a charge of −1 it or the atoms near it can rearrange, but the best such structure that was found misses being stable by 0.74 eV where it comes nearest: one O atom nearby moves 1.1 Å, and then has 1 O at 1.49 Å.", "At a charge of +3 at least one starting structure didn't settle, or rearranged the whole cell, and is left out. At a charge of −1 or above, the vacancy's holes can bond the anions around it in many ways. So further starting structures brought those anions together, or moved one towards the empty site. The most promising new structures, if any, were also relaxed in r²SCAN, and count where it finds them clearly lower. A still lower one isn't ruled out.", "Where this defect's charge is +3 or +1, an atom has left its site, or a carrier lies some way off, so the defect has no clear centre. The size correction's point charge is then put at whichever of several places, among the defect's parts, makes the correction largest. One point charge describes so extended a defect only roughly, so those energies and their levels are less sure.", "A state at a charge of +2 isn't counted, since this method can't put a further, loosely held hole on the same footing as the trapped first one.", "There is only a bound on the energy at a charge of +2, so the levels on either side aren't settled. With the Fermi level at the valence-band top, Nb on Ga's site and a distant vacancy of Nb together cost 3.9 eV less, so there this vacancy may turn into such a pair.", "These numbers aren't settled, and are only for information. The charges that came out stable are +3, +1 and −3.", "With the Fermi level at the valence-band top, the formation energy is 7.79 eV at a charge of −2. By these runs that charge is never stable.", "O₂ is taken as no richer than at 1000 K and 1 bar, and all else is at 0 K. With the Fermi level less than 1.99 eV below the conduction-band bottom its energy is below zero, so it would form until it had pushed the Fermi level back.", "At a charge of +2 another of the defect's structures may be lower than the one that was picked from the search in PBEsol, so that state's energy may be some tenths of an eV too high.", "At one or more charges, the potentials at the distant atoms, on which the correction for the supercell's size is aligned, disagree among themselves. So that correction is unusually uncertain there, and the values that it's likeliest to spoil aren't given."]}, "run_times": {"this_property": ["Our DFT code, r²SCAN single point (10 atoms, 4×4×4 k-mesh): 7 s on 4 vCPUs (AMD EPYC).", "Our DFT code, HSE06 single point with band energies (10 atoms, 4×4×4 k-mesh, bands at 4 k-points): 27 s on 16 vCPUs (AMD EPYC).", "Our DFT code, r²SCAN single point with band energies (10 atoms, 6×6×6 k-mesh, bands at 4 k-points): 10 s on 4 vCPUs (AMD EPYC).", "Our DFT code, r²SCAN DFPT Γ-point phonons, permittivity and Born charges with their ground state (10 atoms, 4×4×4 k-mesh, further k-points of its own for the field's response): 14 s on 16 vCPUs (AMD EPYC).", "pydefect, finite-size charge corrections, 58 runs: 1 to 3 s each on 4 vCPUs, summing to 2.0 min.", "Its runs, timed or not, include those on the perfect crystal, and any on an element, but not those behind its hull of competing phases."]}}